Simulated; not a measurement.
{"formula": "CaIrZnGe", "space_group": "R3m", "property": "plasma frequency and Fermi velocity", "method": {"name": "r²SCAN", "program": "The DFT code and BoltzTraP2 26.3.1", "known_error": "In our tests on 28 metals, its plasma frequencies missed the measured ones by 13% in the median and were mostly too high, most of all in the magnets Fe and FeSn, at 1.7 and 2.6 times the measured."}, "notes": ["BoltzTraP2 interpolated the bands from 786 irreducible k-points. The sums over the Fermi surface are at 300 K, without spin–orbit coupling. The plasma frequency is Drude's, unscreened. All electrons are taken to have one mean free path λ, which isn't calculated. Correlations that make electrons heavier are left out."], "structure": {"cell": {"a": 4.248, "c": 15.502}, "sites": [["Ca", "3a", 0, 0, 0], ["Ir", "3a", 0, 0, 0.1913], ["Zn", "3a", 0, 0, 0.8001], ["Ge", "3a", 0, 0, 0.5453]], "relaxed_in": "r²SCAN", "starting_structure": "a calculated one from the Alexandria database"}, "values": {"plasma_frequency_eV": 4.77, "rms_fermi_velocity_1e5_m_per_s": 7.05, "resistivity_times_mean_free_path_1e-16_ohm_m2": 16.8, "lowest_plasma_frequency_eV": 1.49, "highest_plasma_frequency_eV": 5.74, "resistivity_times_mean_free_path_along_best_axis_1e-16_ohm_m2": 11.8, "resistivity_times_mean_free_path_along_worst_axis_1e-16_ohm_m2": 122}, "ground_state": {"method": "r²SCAN", "program": "dft", "energy_above_hull_meV_per_atom": 114, "magnetic_order": "none"}, "notes_on_the_results": {"notes": ["The plasma frequency is 5.74 eV in the ab plane and 1.49 along c, with a root mean square of 4.77. On their own k-mesh, these sums have 0.35 states per eV and atom at the Fermi level.", "The resistivity times λ is 11.8 × 10⁻¹⁶ Ω m² in the ab plane and 122 along c, with a harmonic mean of 16.8."]}, "run_times": {"this_property": ["r²SCAN single point with band energies, 4 runs (4 atoms, 675 k-points): from 14 s (bands at 320 k-points) to 24 s (bands at 264 k-points) on 4 vCPUs (AMD EPYC), summing to 78 s.", "r²SCAN single point with band energies (4 atoms, 675 k-points, bands at 786 k-points): 18 s on 16 vCPUs (Intel Xeon).", "BoltzTraP2, band interpolation and Boltzmann transport, 3 runs (4 atoms, 3 bands): from 8 s (264 irreducible k-points) to 11 s (786 irreducible k-points) on 4 vCPUs (AMD EPYC), summing to 28 s.", "Together these used 12 vCPU-minutes."]}}